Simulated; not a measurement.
{"formula": "GaSn2Bi", "space_group": "R3m", "property": "Mössbauer parameters", "of": {"nucleus": "119Sn"}, "method": {"name": "r²SCAN+rVV10", "program": "dft", "known_error": "In our tests its isomer shifts missed 27 measured ones by 0.12 mm/s on average, and its splittings were typically a quarter off, and too large for tin(II)."}, "notes": ["The parameters are for atoms at rest. Velocities are for the γ ray of 23.87 keV. The splitting has the sign of eQVzz, for the excited level's tabulated quadrupole moment Q of −132 mb (Stone, IAEA, INDC(NDS)-0833, 2021). A site's number counts its element's sites in the structure's order.", "The isomer shift is against CaSnO₃ or SnO₂, from the density at the nucleus by a straight line that is fitted to the measured shifts of 27 sites. How well it ranks similar crystals hasn't been tested.", "Spin–orbit coupling is left out, which can move the gradients at and beside Sn and Bi. In our tests it moved some heavy elements' by next to nothing, and Bi's in Bi₂Se₃ by over half."], "structure": {"cell": {"a": 4.311, "c": 20.467}, "sites": [["Ga", "3a", 0, 0, 0], ["Sn", "3a", 0, 0, 0.3987], ["Sn", "3a", 0, 0, 0.5931], ["Bi", "3a", 0, 0, 0.8314]], "relaxed_in": "r²SCAN+rVV10", "starting_structure": "a calculated one from the Alexandria database"}, "values": {"sites": {"Sn1": {"isomer_shift_mm_per_s": 2.61, "quadrupole_splitting_mm_per_s": -0.8, "Vzz_1e21_V_per_m2": 9.66, "asymmetry": 0.0, "Vzz_axis": "along c"}, "Sn2": {"isomer_shift_mm_per_s": 2.63, "quadrupole_splitting_mm_per_s": -0.19, "Vzz_1e21_V_per_m2": 2.33, "asymmetry": 0.01, "Vzz_axis": "along c"}}, "mean_isomer_shift_mm_per_s": 2.62}, "ground_state": {"method": "r²SCAN+rVV10", "program": "dft", "energy_above_hull_meV_per_atom": 128, "magnetic_order": "none"}, "notes_on_the_results": {"notes": ["By Löwdin's projections, Sn1's valence shell holds 1.51 s and 2.34 p electrons, of which the p orbital along the axis of Vzz holds 0.72 electrons, and the two across it 0.81 each on average; Sn2's valence shell holds 1.53 s and 2.29 p electrons, of which the p orbital along the axis of Vzz holds 0.75 electrons, and the two across it 0.77 each on average. These counts move charge from anions to cations, so they compare only between sites with like neighbours, and to about 0.03 electron. In our tests an imbalance of under 0.2 electron followed the gradient poorly. In a few test crystals an s electron was worth about +3.6 mm/s of shift, and a p electron −0.4.", "The remaining notes are on the crystal's structure and ground state.", "The crystal's relaxation began in space group Cm with 4 atoms in the primitive cell, and ended within 0.03 Å of the higher symmetry of space group R3m."]}, "run_times": {"this_property": ["r²SCAN+rVV10 single point with electric field gradients, 2 runs (4 atoms): 23 s (3,610 k-points) and 2.2 min (9,464 k-points) on 16 vCPUs (Intel Xeon).", "r²SCAN+rVV10 single point (4 atoms, 2,048 k-points): 53 s on 16 vCPUs (Intel Xeon).", "Together these used 55 vCPU-minutes."]}}